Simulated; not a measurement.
{"formula": "C6H11N7O4", "space_group": "P-1", "property": "refractive index and optical absorption", "method": {"name": "r²SCAN+rVV10 by independent particles, moved to HSE06's gap, without excitons, local fields, phonons or spin–orbit coupling", "program": "dft", "known_error": "In our tests on three crystals of molecules or rare-gas atoms the refractive index was 6 to 9% too high, partly because their relaxed cells are denser than the measured ones."}, "notes": ["Local fields, which are strong in a molecule or a molecular ion, would lower the index most along its bonds, and can halve the birefringence, though they hardly changed a carbonate's.", "The onsets rest on HSE06's gap, which is too narrow in such crystals, and leave out excitons, which lower a real edge and so take back much of that error, or reverse it. In our two tests, that gap lay 0.3 and 0.4 eV above the measured edge of absorption.", "The remaining notes are on the crystal's structure and ground state.", "In a crystal of molecules, the gap in r²SCAN+rVV10 was typically 35 to 45% narrower than by G₀W₀ in our tests."], "values": {"refractive_index_at_long_wavelengths": 1.75, "electronic_permittivity": 3.06, "refractive_index_at_589_nm": 1.79, "refractive_index_at_589_nm_by_polarisation": {"at 10° from a": 1.51, "nearly perpendicular to the ab plane": 1.89, "at 31° from b": 1.95}, "birefringence_at_long_wavelengths": 0.389, "birefringence_at_589_nm": 0.439, "abbe_number": 23, "onset_of_direct_absorption_at_1_per_μm_eV": 3.83, "onset_above_band_gap_eV": 0.12, "onset_of_direct_absorption_at_10_per_μm_eV": 4.33, "direct_absorption_at_589_nm_per_μm": 0, "efficiency_of_an_ideal_solar_cell_0.5_μm_thick_by_direct_absorption_percent": 0.1}, "structure": {"cell": {"a": 6.569, "b": 7.827, "c": 10.397, "alpha": 70.99, "beta": 85.46, "gamma": 67.63}, "sites": [["C", "2i", 0.1264, 0.2418, 0.4558], ["C", "2i", 0.1908, 0.0765, 0.7047], ["C", "2i", 0.2254, 0.053, 0.4464], ["C", "2i", 0.2995, 0.8948, 0.5644], ["C", "2i", 0.3561, 0.3644, 0.9935], ["C", "2i", 0.3741, 0.7821, 0.3861], ["H", "2i", 0.0268, 0.9407, 0.8999], ["H", "2i", 0.0468, 0.3724, 0.608], ["H", "2i", 0.0965, 0.1536, 0.9796], ["H", "2i", 0.1072, 0.624, 0.9041], ["H", "2i", 0.2121, 0.4748, 0.8025], ["H", "2i", 0.2234, 0.0544, 0.2372], ["H", "2i", 0.2011, 0.4658, 0.1476], ["H", "2i", 0.3752, 0.8906, 0.9536], ["H", "2i", 0.4704, 0.2913, 0.1876], ["H", "2i", 0.4565, 0.5878, 0.589], ["H", "2i", 0.4452, 0.7732, 0.1299], ["O", "2i", 0.0523, 0.4002, 0.3608], ["O", "2i", 0.0614, 0.1411, 0.074], ["O", "2i", 0.1649, 0.0999, 0.8207], ["O", "2i", 0.4392, 0.6673, 0.3189], ["N", "2i", 0.1154, 0.2392, 0.591], ["N", "2i", 0.2024, 0.4905, 0.8957], ["N", "2i", 0.2747, 0.9799, 0.3372], ["N", "2i", 0.2871, 0.8976, 0.6923], ["N", "2i", 0.3429, 0.3828, 0.117], ["N", "2i", 0.3909, 0.7306, 0.5261], ["N", "2i", 0.4794, 0.7828, 0.0312]], "relaxed_in": "r²SCAN+rVV10", "starting_structure": "a measured one from the Crystallography Open Database"}, "ground_state": {"method": "r²SCAN+rVV10", "program": "dft", "energy_above_hull_meV_per_atom": 43, "magnetic_order": "none"}, "notes_on_the_results": {"notes": ["Every transition is moved up by 0.75 eV, which makes the least direct gap 3.83 eV, as in HSE06. The band gap in HSE06 is 3.71 eV, and without phonons nothing is absorbed between the two.", "The transition across r²SCAN+rVV10's least direct gap, at Γ, is forbidden or nearly so: its Kane energy 2|p|²/m is under 0.01 eV. The first transition at that point whose mean Kane energy is 1 eV or more lies 0.87 eV higher.", "Some polarisation reaches 1 per μm at 3.83 eV, and at 4.49 eV all of them do, a spread of 0.66 eV. The first polarisation lies nearly perpendicular to the ac plane and the last at 30° from a, 80° apart.", "Up to 11 eV, the mean ε₂, smoothed by 0.1 eV, has 7 peaks, of which the lowest in energy and the most prominent are 3.6 at 4.6 eV, 3.1 at 5.5 eV, 3.2 at 7.3 eV and 1.3 at 9.0 eV.", "The remaining notes are on the crystal's structure and ground state.", "Its volume ends 6% smaller than in the measured structure from which it began. The calculation leaves out thermal and zero-point expansion."]}, "run_times": {"this_property": ["HSE06 single point with band energies (56 atoms, 24 k-points, bands at 5 k-points): 25 s on 32 vCPUs (AMD EPYC).", "r²SCAN+rVV10 single point with independent-particle optics (56 atoms, 48 k-points, 24-point k-mesh for the optics, 217 bands, k·p interpolation between the k-points): 50 s on 16 vCPUs (AMD EPYC).", "r²SCAN+rVV10 single point with independent-particle optics (56 atoms, 48 k-points, 1 k-point for the optics, 75 empty bands): 29 s on 16 vCPUs (AMD EPYC).", "Together these used 34 vCPU-minutes."]}}